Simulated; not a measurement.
{"formula": "MgGaCrS4", "space_group": "Imma", "property": "Bader charges", "method": {"name": "r²SCAN, with Bader's analysis of the density", "program": "our DFT code", "known_error": "In our tests on over 100 crystals, our DFT code's and VASP's mean charges of an element differed by 0.01 e in the median, and by about 0.3 e at most, in perchlorates, where our DFT code's match a calculation with all the electrons."}, "notes": ["A Bader charge is not an oxidation state: in a salt it's usually smaller, and in an alloy it also counts how the atoms share the space.", "Our own script averages the atoms' charges, and gives any maximum of the density on a bond between two like atoms of a non-metal or metalloid to those atoms.", "The remaining notes are on the crystal's structure and ground state.", "r²SCAN can choose the wrong magnetic order, or give one to a crystal that really has none."], "caution": "The crystal's structure or ground state is in some doubt; see the notes after the results.", "structure": {"cell": {"a": 7.219, "b": 7.23, "c": 10.283}, "sites": [["Mg", "4e", 0, 0.25, 0.6262], ["Ga", "4c", 0.25, 0.25, 0.25], ["Cr", "4a", 0, 0, 0], ["S", "8h", 0, 0.0209, 0.2353], ["S", "8i", 0.2248, 0.25, 0.0103]], "relaxed_in": "r²SCAN", "starting_structure": "a calculated one from the Alexandria database"}, "values": {"mean_charges_e": {"Mg": 1.67, "Ga": 1.41, "Cr": 1.44, "S": -1.13}, "mean_basin_volumes_Å3": {"Mg": 6.4, "Ga": 10.4, "Cr": 9.9, "S": 26.9}}, "ground_state": {"method": "r²SCAN", "program": "our DFT code", "energy_above_hull_meV_per_atom": 60, "magnetic_order": "antiferromagnetic"}, "notes_on_the_results": {"notes": ["The remaining notes are on the crystal's structure and ground state.", "Without a U, the gap in r²SCAN of a compound with moments on an open d shell can be several times too narrow."]}, "run_times": {"this_property": ["Our DFT code, r²SCAN single point with Bader charges (28 atoms, 72 k-points, spin-polarised): 35 s on 16 vCPUs (AMD EPYC)."]}}